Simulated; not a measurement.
{"material": "amorphous SiO₂/largely crystalline HfO₂ with an oxide layer of 75% Al and 25% P", "family": "dipole layers between amorphous silica and largely crystalline hafnia", "design": {"dopant": "Al", "codopant": "P", "share": 25}, "added_cations_1e14_per_cm2": {"Al": 5.44, "P": 1.81}, "method": "Learned potentials made this structure. NEP89 quenched the two films, and PET-MAD relaxed them, and then, with every mass set to 25 u, melted the middle of the stack at 5000 K, held it at 3200 K for 4.5 ps, cooled it to 1400 K in 9 ps and then to 100 K, and relaxed it. r²SCAN at 500 eV (PAW, Γ point, dipole correction) then relaxed it for up to 12 steps, towards 0.12 eV/Å. Atoms tagged 0 stayed where the potentials put them, and those tagged 2 moved as one body. The undoped stacks' and crystalline oxides' values were calculated beforehand in the DFT code, with the same PAW files. A threshold shift is the vacuum step of a blank, which is the same stack with a layer of HfO₂, less this stack's. In trials with P alone, no chain of bonds joined the silica to the hafnia in 3 of 16 cells. The shift of such a cell is that of two separate faces with the oxide between them, and not of a bonded gate stack.", "check_against_measurements": "This method missed its check: for six elements, differences between mean shifts were 0.32 V off, where 0.25 was allowed and predicting no change gives 0.44. That supports a large change's direction, and not its size. The other quantities are unchecked. Measured with Al alone, in other stacks: +40 mV for each 10¹⁴/cm² (Suarez-Segovia et al., IEEE Electron Device Letters), and +0.12 V for 0.56 nm of its oxide (Zheng et al., IEEE Transactions on Electron Devices, 2022). No measured shift was compared for P.", "limits": "There is no silicon channel, gate metal or fixed charge, and the layer was put at the interface by hand. The potentials have no explicit long-range electrostatics. PET-MAD's energies favour large dipoles more than r²SCAN's do, so it probably exaggerates differences between layers. The slab's free faces can set its gap. The melt's height is fixed by an assumed volume for each oxide, which the added thickness mostly repeats.", "note": "This is one small glass. Its step scatters from glass to glass by 0.6 to 1.2 V, depending on the layer, so only the mean of many is a prediction. A state's shares are as the DFT code divides it among the atoms, and another division would give other shares.", "zero_of_the_shifts": "The blank only adds HfO₂ to HfO₂, which should shift nothing, yet its vacuum step lies 0.26 ± 0.05 V from that of the stack with no layer, for an unknown cause. So the zero of these shifts is unsure by about that much, and those from the blank were mostly more negative than the measured ones.", "threshold_shift_of_all_cells_V": {"mean": 0.041, "standard_error": 0.094, "cells": 127, "mean_from_the_stack_with_no_layer": 0.302}, "r2SCAN": {"vacuum_step_hafnia_less_silica_eV": -2.34, "slab_gap_eV": 3.923, "highest_filled_state_shares": {"O": 0.94, "Si": 0.01, "Hf": 0.01, "Al": 0.04, "P": 0.0}, "lowest_empty_state_shares": {"O": 0.4, "Si": 0.0, "Hf": 0.6, "Al": 0.0, "P": 0.0}, "threshold_shift_V": 1.389, "largest_force_left_eV_per_angstrom": 0.116, "dopants": {"Al": {"effective_coordination_number": 4.09, "oxygen_bond_angstrom": 1.795, "share_of_its_oxygens_on_Si": 0.22, "share_of_its_oxygens_on_Hf": 0.7}, "P": {"effective_coordination_number": 3.98, "oxygen_bond_angstrom": 1.532, "share_of_its_oxygens_on_Si": 0.25, "share_of_its_oxygens_on_Hf": 0.5}}, "Si_O_Si_bridges": 44, "oxygens_on_one_Si": 8, "O_O_bonds": 0}, "structure_from_the_learned_potentials": {"cell_angstrom": [10.5, 10.5, 29.0], "elements": "O O O O Si O O Si O O O Si O O Si O O Si O O O O O O O O O O Si O Si O Si O O Si O Si O O O O Si O Si O O Si O O Si Si Si O O Si O O O O O Si Si O Si Si O Si Si Si O O O O O O O O O O Hf Hf Hf Hf Hf O Hf O O Hf Hf O O O O O O O O Hf O O O Hf Hf O Hf O O Hf Hf O Hf O O Hf O O O O O O Hf O O Hf Hf Hf O O Hf Hf Hf O Hf O O O O O O O O O O O Al P O O Al O O O Al Al O Al P O O O O Al O O", "tags": "0100001010110000100011001011011001110111011010101010100011111110001101102121212122212111221212222211221212211112222121111221121121112222111112211111111111111111111111", "positions_angstrom": [[1.927, 1.31, 7.718], [7.97, 1.569, 11.619], [3.949, 4.829, 5.946], [0.362, 1.265, 5.597], [1.901, 1.433, 6.085], [4.692, 8.739, 5.462], [7.765, 6.522, 12.45], [2.369, 4.428, 6.076], [8.622, 2.413, 14.132], [0.579, 6.617, 7.52], [1.202, 9.312, 11.858], [6.876, 6.469, 11.105], [9.398, 4.539, 7.297], [5.057, 4.369, 8.147], [8.849, 8.543, 6.142], [2.846, 0.21, 5.57], [1.179, 10.22, 9.433], [0.757, 1.27, 8.834], [10.086, 7.746, 5.421], [2.122, 8.178, 5.941], [8.642, 9.894, 9.989], [0.003, 6.083, 11.987], [7.41, 8.107, 5.509], [7.438, 3.297, 8.523], [5.543, 2.69, 10.147], [5.612, 6.641, 6.756], [4.943, 7.917, 9.508], [2.571, 7.826, 10.368], [5.364, 5.053, 6.716], [1.579, 4.133, 11.318], [4.718, 1.387, 10.547], [6.166, 9.104, 7.58], [8.04, 3.655, 7.046], [3.177, 1.907, 10.518], [10.399, 4.961, 9.587], [8.876, 8.364, 9.37], [9.86, 1.13, 8.029], [8.157, 2.878, 12.632], [5.069, 0.922, 12.076], [9.359, 3.747, 11.866], [2.357, 2.89, 5.523], [7.71, 7.42, 10.011], [0.224, 9.454, 13.111], [6.804, 4.389, 6.235], [1.879, 2.566, 11.185], [1.598, 4.3, 7.532], [4.235, 9.023, 11.918], [5.981, 8.136, 6.273], [6.928, 9.618, 11.83], [1.528, 5.65, 5.322], [5.479, 9.9, 12.444], [9.491, 1.085, 6.442], [6.161, 3.905, 9.305], [8.904, 10.156, 5.99], [3.611, 9.394, 7.768], [0.962, 7.053, 6.003], [6.741, 3.65, 12.86], [10.392, 8.01, 9.882], [9.394, 10.196, 12.598], [0.663, 2.14, 10.172], [6.699, 5.074, 10.267], [8.263, 10.485, 11.471], [4.142, 7.764, 10.904], [8.875, 8.168, 7.716], [4.966, 9.235, 8.659], [0.256, 5.11, 8.035], [5.259, 6.73, 11.546], [0.028, 4.72, 11.2], [3.306, 9.262, 6.169], [1.231, 8.846, 10.311], [5.023, 0.113, 9.563], [8.444, 2.309, 6.222], [2.509, 6.531, 23.616], [2.534, 2.746, 19.715], [2.505, 1.282, 23.619], [5.714, 9.461, 14.008], [6.007, 8.971, 23.675], [9.651, 0.233, 19.944], [4.254, 1.321, 21.665], [1.997, 6.469, 15.862], [9.508, 5.16, 22.145], [4.258, 2.574, 23.249], [0.758, 7.823, 23.247], [0.486, 4.949, 15.682], [7.756, 7.824, 23.246], [9.607, 3.573, 16.461], [0.642, 6.473, 19.484], [2.42, 0.115, 20.048], [7.756, 1.324, 21.664], [0.758, 2.573, 23.248], [0.848, 1.721, 19.615], [2.508, 8.972, 23.678], [10.082, 8.697, 16.618], [0.759, 4.045, 21.859], [0.753, 1.323, 21.663], [2.508, 3.723, 23.676], [9.506, 6.528, 23.617], [7.755, 6.574, 21.662], [1.142, 1.025, 17.81], [2.866, 1.016, 16.703], [6.006, 6.53, 23.617], [9.508, 3.719, 23.67], [3.951, 8.27, 18.957], [2.51, 10.41, 22.15], [9.705, 9.282, 18.434], [6.007, 1.281, 23.619], [6.007, 5.16, 22.146], [7.796, 10.098, 18.267], [9.531, 5.232, 20.033], [7.693, 6.22, 19.563], [4.211, 1.691, 19.575], [7.757, 9.297, 21.859], [6.007, 10.41, 22.149], [9.508, 8.968, 23.67], [6.008, 3.722, 23.674], [7.784, 1.412, 19.289], [4.255, 6.571, 21.66], [9.179, 7.594, 19.218], [4.183, 2.546, 17.464], [4.109, 0.153, 18.214], [7.718, 4.833, 18.099], [4.257, 4.045, 21.859], [4.257, 7.822, 23.247], [2.292, 9.458, 16.944], [9.53, 2.684, 19.186], [7.758, 2.574, 23.247], [5.803, 9.37, 18.448], [1.192, 8.45, 15.606], [4.257, 9.295, 21.86], [4.528, 5.606, 17.454], [5.874, 3.675, 17.543], [4.348, 6.373, 19.359], [9.509, 10.41, 22.147], [0.761, 9.296, 21.86], [2.508, 5.16, 22.146], [7.757, 4.046, 21.858], [6.002, 0.173, 20.01], [7.489, 2.183, 17.364], [5.906, 5.268, 20.048], [6.335, 7.558, 18.995], [2.493, 5.731, 19.878], [9.508, 1.278, 23.62], [0.756, 6.571, 21.662], [1.099, 8.39, 19.041], [4.066, 0.104, 15.337], [5.839, 9.18, 16.443], [5.53, 4.026, 14.082], [2.484, 2.906, 13.99], [1.892, 2.096, 12.78], [10.279, 8.034, 13.798], [2.593, 9.38, 18.732], [6.47, 3.58, 15.602], [3.982, 3.043, 13.806], [3.966, 8.058, 15.267], [3.854, 6.286, 15.798], [9.369, 6.596, 13.174], [1.708, 4.214, 14.207], [9.401, 4.156, 18.173], [4.857, 9.308, 15.282], [4.73, 5.446, 14.628], [0.277, 5.331, 17.814], [9.618, 5.735, 14.702], [1.121, 9.998, 14.356], [8.138, 2.834, 15.744], [2.118, 2.11, 15.245], [6.028, 2.647, 19.374]]}, "structure_after_r2SCAN": {"cell_angstrom": [10.5, 10.5, 29.0], "elements": "O O O O Si O O Si O O O Si O O Si O O Si O O O O O O O O O O Si O Si O Si O O Si O Si O O O O Si O Si O O Si O O Si Si Si O O Si O O O O O Si Si O Si Si O Si Si Si O O O O O O O O O O Hf Hf Hf Hf Hf O Hf O O Hf Hf O O O O O O O O Hf O O O Hf Hf O Hf O O Hf Hf O Hf O O Hf O O O O O O Hf O O Hf Hf Hf O O Hf Hf Hf O Hf O O O O O O O O O O O Al P O O Al O O O Al Al O Al P O O O O Al O O", "tags": "0100001010110000100011001011011001110111011010101010100011111110001101102121212122212111221212222211221212211112222121111221121121112222111112211111111111111111111111", "positions_angstrom": [[1.927, 1.31, 7.718], [7.836, 1.624, 11.447], [3.949, 4.829, 5.946], [0.362, 1.265, 5.597], [1.901, 1.433, 6.085], [4.692, 8.739, 5.462], [7.653, 6.511, 12.417], [2.369, 4.428, 6.076], [8.404, 2.323, 13.992], [0.579, 6.617, 7.52], [1.206, 9.322, 11.881], [6.794, 6.459, 11.056], [9.398, 4.539, 7.297], [5.057, 4.369, 8.147], [8.849, 8.543, 6.142], [2.846, 0.21, 5.57], [1.163, 10.236, 9.462], [0.757, 1.27, 8.834], [10.086, 7.746, 5.421], [2.122, 8.178, 5.941], [8.521, 9.917, 9.899], [-0.059, 6.065, 12.002], [7.41, 8.107, 5.509], [7.438, 3.297, 8.523], [5.485, 2.683, 10.113], [5.612, 6.641, 6.756], [4.895, 7.895, 9.468], [2.497, 7.798, 10.352], [5.364, 5.053, 6.716], [1.543, 4.131, 11.308], [4.675, 1.384, 10.542], [6.166, 9.104, 7.58], [8.04, 3.655, 7.046], [3.126, 1.892, 10.529], [10.384, 4.98, 9.587], [8.813, 8.376, 9.354], [9.86, 1.13, 8.029], [8.018, 2.888, 12.507], [5.027, 0.913, 12.073], [9.281, 3.752, 11.836], [2.357, 2.89, 5.523], [7.644, 7.431, 9.994], [0.135, 9.557, 13.04], [6.804, 4.389, 6.235], [1.81, 2.559, 11.148], [1.598, 4.3, 7.532], [4.204, 9.024, 11.812], [5.981, 8.136, 6.273], [6.919, 9.641, 11.855], [1.528, 5.65, 5.322], [5.432, 9.88, 12.394], [9.491, 1.085, 6.442], [6.146, 3.884, 9.286], [8.904, 10.156, 5.99], [3.611, 9.394, 7.768], [0.962, 7.053, 6.003], [6.608, 3.676, 12.741], [10.316, 8.057, 9.932], [9.4, 10.378, 12.433], [0.6, 2.168, 10.138], [6.674, 5.06, 10.24], [8.189, 10.551, 11.365], [4.074, 7.733, 10.848], [8.875, 8.168, 7.716], [4.966, 9.235, 8.659], [0.256, 5.11, 8.035], [5.166, 6.682, 11.493], [-0.019, 4.714, 11.191], [3.306, 9.262, 6.169], [1.187, 8.855, 10.325], [5.018, 0.104, 9.576], [8.444, 2.309, 6.222], [2.121, 6.323, 23.432], [2.175, 2.544, 19.59], [2.117, 1.074, 23.435], [5.576, 9.342, 13.941], [5.619, 8.764, 23.491], [9.294, 0.029, 19.756], [3.866, 1.114, 21.481], [1.74, 6.341, 15.797], [9.12, 4.952, 21.961], [3.869, 2.367, 23.065], [0.37, 7.616, 23.063], [0.254, 4.798, 15.593], [7.368, 7.616, 23.062], [9.281, 3.466, 16.305], [0.276, 6.294, 19.328], [2.016, -0.1, 19.857], [7.368, 1.116, 21.48], [0.369, 2.366, 23.064], [0.505, 1.515, 19.421], [2.12, 8.764, 23.494], [9.695, 8.539, 16.462], [0.371, 3.838, 21.675], [0.365, 1.115, 21.479], [2.12, 3.515, 23.492], [9.118, 6.32, 23.433], [7.366, 6.366, 21.478], [0.82, 0.9, 17.6], [2.512, 0.777, 16.479], [5.617, 6.323, 23.433], [9.119, 3.512, 23.486], [3.559, 8.08, 18.807], [2.122, 10.202, 21.966], [9.284, 9.063, 18.274], [5.619, 1.074, 23.435], [5.619, 4.952, 21.962], [7.397, 9.899, 18.134], [9.151, 5.021, 19.844], [7.3, 6.013, 19.383], [3.863, 1.508, 19.374], [7.369, 9.089, 21.675], [5.619, 10.203, 21.965], [9.12, 8.76, 23.486], [5.62, 3.514, 23.49], [7.43, 1.23, 19.094], [3.867, 6.364, 21.476], [8.791, 7.373, 19.049], [3.855, 2.352, 17.328], [3.728, -0.037, 18.028], [7.369, 4.644, 17.921], [3.869, 3.837, 21.676], [3.869, 7.614, 23.063], [1.939, 9.244, 16.773], [9.176, 2.491, 19.011], [7.37, 2.367, 23.064], [5.402, 9.172, 18.321], [0.794, 8.252, 15.448], [3.869, 9.087, 21.676], [4.205, 5.429, 17.3], [5.53, 3.49, 17.361], [3.971, 6.184, 19.193], [9.121, 10.202, 21.963], [0.373, 9.088, 21.676], [2.12, 4.952, 21.963], [7.369, 3.839, 21.674], [5.591, -0.006, 19.848], [7.175, 1.985, 17.182], [5.521, 5.048, 19.866], [5.932, 7.372, 18.909], [2.117, 5.543, 19.719], [9.12, 1.07, 23.436], [0.368, 6.363, 21.478], [0.708, 8.194, 18.863], [3.794, -0.071, 15.151], [5.494, 8.967, 16.34], [5.34, 3.979, 13.922], [2.298, 2.897, 13.876], [1.684, 2.034, 12.716], [10.062, 8.13, 13.632], [2.202, 9.175, 18.546], [6.185, 3.407, 15.441], [3.781, 3.038, 13.608], [3.701, 7.904, 15.034], [3.576, 6.165, 15.647], [9.245, 6.62, 13.101], [1.494, 4.191, 14.066], [9.069, 3.995, 18.035], [4.596, 9.139, 15.117], [4.541, 5.366, 14.527], [-0.012, 5.131, 17.69], [9.527, 5.858, 14.691], [0.922, 9.994, 14.398], [7.846, 2.671, 15.595], [1.974, 2.154, 15.168], [5.701, 2.456, 19.194]]}, "run_times": ["melt and quench of 2 cells with the learned potential PET-MAD, 64 runs (166 atoms): 2,057 to 5,194 s each on 4 vCPUs (AMD EPYC, Intel Xeon).", "r²SCAN relaxation, 127 runs (166 atoms): 99 to 726 s each on 16 vCPUs (AMD EPYC, Intel Xeon).", "HSE06 single point, 4 runs (166 atoms): 439 to 823 s each on 16 vCPUs (AMD EPYC, Intel Xeon)."]}